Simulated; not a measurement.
{"formula": "SrAu3Al3", "space_group": "P2_1/m", "property": "electric field gradients and quadrupole couplings", "method": {"name": "r²SCAN", "program": "dft", "known_error": "These runs use's own PAW data, which differ from the ground state's."}, "notes": ["The gradients are for atoms at rest. Vzz is the tensor's principal value of largest size. A coupling is the size of eQVzz/h, for the isotope's tabulated quadrupole moment Q (Stone, IAEA, INDC(NDS)-0833, 2021). A site's number counts its element's sites in the structure's order.", "Spin–orbit coupling is left out, which can move the gradients at and beside Au. In our tests it moved some heavy elements' by next to nothing, and Bi's in Bi₂Se₃ by over half."], "caution": "Some of these results are doubtful; see the notes after them.", "values": {"sites": {"Sr": {"Vzz_1e21_V_per_m2": -2.3, "asymmetry": 0.42, "isotope": "87Sr", "quadrupole_coupling_size_MHz": 17.0, "highest_NQR_line_MHz": 2.79}, "Au1": {"Vzz_1e21_V_per_m2": 16.5, "asymmetry": 0.94, "Vzz_axis": "at 84° to its shortest bond (to Al)", "isotope": "197Au", "quadrupole_coupling_size_MHz": 218, "highest_NQR_line_MHz": 124}, "Au2": {"Vzz_1e21_V_per_m2": 13.9, "asymmetry": 0.5, "Vzz_axis": "at 86° to its shortest bond (to Al)", "isotope": "197Au", "quadrupole_coupling_size_MHz": 183, "highest_NQR_line_MHz": 95.5}, "Au3": {"Vzz_1e21_V_per_m2": 20.8, "asymmetry": 0.41, "Vzz_axis": "at 86° to its shortest bond (to Al)", "isotope": "197Au", "quadrupole_coupling_size_MHz": 275, "highest_NQR_line_MHz": 141}, "Al1": {"Vzz_1e21_V_per_m2": 1.77, "asymmetry": 0.63, "isotope": "27Al", "quadrupole_coupling_size_MHz": 6.26, "highest_NQR_line_MHz": 1.76}, "Al2": {"Vzz_1e21_V_per_m2": -1.35, "asymmetry": 0.99, "isotope": "27Al", "quadrupole_coupling_size_MHz": 4.8, "highest_NQR_line_MHz": 1.27}, "Al3": {"Vzz_1e21_V_per_m2": 1.73, "asymmetry": 0.44, "isotope": "27Al", "quadrupole_coupling_size_MHz": 6.12, "highest_NQR_line_MHz": 1.77}}}, "structure": {"cell": {"a": 7.597, "b": 4.533, "c": 9.177, "beta": 111.99}, "sites": [["Sr", "2e", 0.0597, 0.25, 0.2173], ["Au", "2e", 0.3027, 0.25, 0.9745], ["Au", "2e", 0.5664, 0.25, 0.6063], ["Au", "2e", 0.8723, 0.25, 0.4723], ["Al", "2e", 0.2284, 0.25, 0.6764], ["Al", "2e", 0.5247, 0.25, 0.294], ["Al", "2e", 0.6157, 0.25, 0.8996]], "relaxed_in": "r²SCAN", "starting_structure": "a calculated one from the Alexandria database"}, "ground_state": {"method": "r²SCAN", "program": "dft", "energy_above_hull_meV_per_atom": 95, "magnetic_order": "none"}, "notes_on_the_results": {"notes": ["By Löwdin's projections in the DFT code, Au1's d orbitals hold 9.58 electrons, and dxy + dx²−y² − (dxz + dyz)/2 − dz² is −0.06, with z along the axis of Vzz; Au2's d orbitals hold 9.61 electrons, and dxy + dx²−y² − (dxz + dyz)/2 − dz² is −0.07, with z along the axis of Vzz; Au3's d orbitals hold 9.61 electrons, and dxy + dx²−y² − (dxz + dyz)/2 − dz² is −0.08, with z along the axis of Vzz. These counts move charge from anions to cations, so they compare only between sites with like neighbours, and to about 0.03 electron. A positive imbalance makes Vzz more positive, but uneven p orbitals, which aren't counted, often outweigh it.", "The gradient at Au1, Au2 and Au3 is less sure than the known error says. Those of linear gold(I) were 11 to 38% too small, and those of square-planar gold(III) up to 1.9 mm/s off, most of all where the measured one is near zero.", "At Sr, Al1, Al2 and Al3, a coarser mesh of k-points may change the gradient by up to a quarter, or by 0.04 × 10²¹ V/m² where it is small.", "Where the asymmetry is near 1, Vzz's sign and axis say little.", "The remaining notes are on the crystal's structure and ground state.", "Another structure of this formula, one built by analogy with a form of SrAu₃In₃, in space group Pmmn, lies 79 meV per atom below the crystal."]}, "run_times": {"this_property": ["r²SCAN single point with electric field gradients (14 atoms, 630 k-points): 2.0 min on 4 vCPUs (Intel Xeon).", "r²SCAN single point with electric field gradients on a coarser k-mesh as a check (14 atoms, 324 k-points): 86 s on 4 vCPUs (Intel Xeon).", "r²SCAN single point (14 atoms, 324 k-points): 29 s on 16 vCPUs (Intel Xeon).", "Together these used 22 vCPU-minutes."]}}